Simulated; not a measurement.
{"formula": "CaCuGe3", "space_group": "I4mm", "property": "plasma frequency and Fermi velocity", "method": {"name": "r²SCAN", "program": "The DFT code and BoltzTraP2 26.3.1", "known_error": "In our tests on 28 metals, its plasma frequencies missed the measured ones by 13% in the median and were mostly too high, most of all in the magnets Fe and FeSn, at 1.7 and 2.6 times the measured."}, "notes": ["BoltzTraP2 interpolated the bands from 180 irreducible k-points. The sums over the Fermi surface are at 300 K, without spin–orbit coupling. The plasma frequency is Drude's, unscreened. All electrons are taken to have one mean free path λ, which isn't calculated. Correlations that make electrons heavier are left out."], "caution": "The crystal's structure or ground state is in some doubt; see the notes after the results.", "structure": {"cell": {"a": 4.385, "c": 9.901}, "sites": [["Ca", "2a", 0, 0, 0], ["Cu", "2a", 0, 0, 0.358], ["Ge", "2a", 0, 0, 0.5971], ["Ge", "4b", 0, 0.5, 0.2465]], "relaxed_in": "r²SCAN", "starting_structure": "a calculated one from the Open Quantum Materials Database"}, "values": {"plasma_frequency_eV": 5.56, "rms_fermi_velocity_1e5_m_per_s": 9.72, "resistivity_times_mean_free_path_1e-16_ohm_m2": 18.1, "lowest_plasma_frequency_eV": 2.36, "highest_plasma_frequency_eV": 6.6, "resistivity_times_mean_free_path_along_best_axis_1e-16_ohm_m2": 13.3, "resistivity_times_mean_free_path_along_worst_axis_1e-16_ohm_m2": 62.3}, "ground_state": {"method": "r²SCAN", "program": "dft", "energy_above_hull_meV_per_atom": 94, "magnetic_order": "none"}, "notes_on_the_results": {"notes": ["The plasma frequency is 6.60 eV in the ab plane and 2.36 along c, with a root mean square of 5.56. On their own k-mesh, these sums have 0.24 states per eV and atom at the Fermi level.", "The resistivity times λ is 13.3 × 10⁻¹⁶ Ω m² in the ab plane and 62.3 along c, with a harmonic mean of 18.1.", "The remaining notes are on the crystal's structure and ground state.", "Another structure of this formula, one from Alexandria in space group P2/m, lies 33 meV per atom below the crystal."]}, "run_times": {"this_property": ["r²SCAN single point with band energies, 3 runs (5 atoms, 512 k-points): from 20 s (bands at 89 k-points) to 41 s (bands at 320 k-points) on 4 vCPUs (Intel Xeon), summing to 89 s.", "BoltzTraP2, band interpolation and Boltzmann transport, 2 runs (5 atoms, 5 bands): 9 s (89 irreducible k-points) and 11 s (180 irreducible k-points) on 4 vCPUs (AMD EPYC).", "Together these used 7.3 vCPU-minutes."]}}